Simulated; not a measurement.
{"material": "Hg₀.₄₃₇₅Cd₀.₅₆₂₅S/InP on InP(110)", "family": "junctions between semiconductors of different families", "design": {"substrate": "InP", "face": "110", "first": "Hg0.4375Cd0.5625S", "second": "InP"}, "junction": "Hg₀.₄₃₇₅Cd₀.₅₆₂₅S/InP on InP(110)", "substrate": "InP", "face": "110", "method": "VASP. Each layer is strained to the substrate's lattice and relaxed in r²SCAN+rVV10. Its band edges are HSE06's, plus the shift that spin–orbit coupling gives the valence edge in r²SCAN. A superlattice of the two, relaxed in r²SCAN, lines them up. An alloy's conduction edge is the centre of its lowest unfolded valley. Its valence edge comes from the centre of its cell's three top levels, split again by the standard three-band formula, with its parents' calculated splitting under this strain and the cell's own strength of spin–orbit coupling.", "check_against_measurements": {"summary": "Against 14 measured junctions between families, the barrier for holes missed by 0.38 eV on average and by up to 0.75. Ten have germanium or its tin alloy as one side, six of them from one laboratory, and all ten steps came out too large in size. Only two join a III–V to a II–VI, and both came out about 0.2 eV too small. The other two, with silicon and copper chloride, came out 0.6 eV too small, and silicon-rich layers were left out of these rules after that was seen. Ten were measured on (001), where the offset depends on the interface's make-up, and all were calculated on (110). Barriers for electrons missed by 0.34 on average, their changes were no better than predicting none, and the gaps weren't scored.", "properties": {"barrier for holes": {"bar": "missed, with values 0.38 eV off on average against a bar of 0.34, though its error in a change is 0.17 where predicting no change has 0.49", "least_change_taken_as_resolved": "0.65 eV"}}, "failed": {"barrier for electrons": "an error in a change of 0.34 eV, against a bar of 0.17 and 0.33 for predicting no change"}}, "limits": "The atoms are at rest and the interfaces abrupt. Each layer is taken as coherent and uniform, whether or not it could be grown so. This method's gaps are mostly too small, by up to about 0.3 eV in cubic III–V compounds, 0.5 in cubic II–VI ones and 0.9 in ZnO, so it can close a narrow gap that is really open. Real interfaces between families mix and dope each other, which is left out. Against the centre of the top levels in cells of 256 atoms, in r²SCAN without spin–orbit coupling, an alloy's valence edge was mostly within 0.04 eV, but up to 0.12 too low in alloys of very unlike anions, whose highest, partly localised level lay up to 0.18 above it. The small cell also mixes the valleys, so the conduction edge can lie 0.3 eV above the cell's lowest level, and is then uncertain by about 0.1.", "definition": "A barrier is the step in energy that a carrier meets in passing from the first layer into the second, as the mean of the superlattice's two interfaces. For electrons it is the second layer's conduction edge less the first's, and for holes the first layer's valence edge less the second's.", "barriers_eV": {"HSE06": {"electrons": 0.58, "holes": -0.463}, "HSE06 with spin–orbit coupling": {"electrons": 0.58, "holes": -0.464}}, "alignment_as_calculated": "of type II, with electrons in the first layer and holes in the second, whose edges lie 0.80 eV apart, though its smaller barrier is near enough to zero for the method's error to change the type", "first_layer": {"material": "Hg0.4375Cd0.5625S", "cell": "one special quasirandom structure of 32 atoms", "unstrained_a_by_Vegards_law_A": 5.883, "mean_strain_in_plane_percent": 0.03, "strain_along_growth_axis_percent": -0.07, "mean_tensile_stress_in_plane_GPa": 0.0, "mean_bond_lengths_A": {"Cd–S": 2.538, "Hg–S": 2.56}, "band_gap_eV": {"HSE06": 1.293, "HSE06 with spin–orbit coupling": 1.268}, "HSE06_valleys_above_conduction_edge_eV": {"Γ": [0.0], "L": [1.91, 1.91, 1.95, 1.95], "X": [3.01, 3.0, 3.01], "Δ": [3.06, 3.06, 3.04]}, "splitting_of_top_two_valence_bands_from_its_parents_under_this_strain_eV": 0.002, "small_cells_own_highest_level_above_the_valence_edge_eV": 0.008, "structure_before_relaxing": {"cell_A": [[8.323, 0.0, 0.0], [0.0, 11.77, 0.0], [0.0, 0.0, 8.318]], "symbols": ["Hg", "S", "Hg", "S", "Cd", "S", "Cd", "S", "Hg", "S", "Hg", "S", "Cd", "S", "Hg", "S", "Hg", "S", "Cd", "S", "Cd", "S", "Cd", "S", "Cd", "S", "Hg", "S", "Cd", "S", "Cd", "S"], "positions_A": [[0.0, 0.0, 1.04], [0.0, 1.471, 3.119], [2.081, 2.942, 3.119], [2.081, 4.414, 1.04], [0.0, 0.0, 5.199], [0.0, 1.471, 7.278], [2.081, 2.942, 7.278], [2.081, 4.414, 5.199], [0.0, 5.885, 1.04], [0.0, 7.356, 3.119], [2.081, 8.828, 3.119], [2.081, 10.299, 1.04], [0.0, 5.885, 5.199], [0.0, 7.356, 7.278], [2.081, 8.828, 7.278], [2.081, 10.299, 5.199], [4.161, 0.0, 1.04], [4.161, 1.471, 3.119], [6.242, 2.942, 3.119], [6.242, 4.414, 1.04], [4.161, 0.0, 5.199], [4.161, 1.471, 7.278], [6.242, 2.942, 7.278], [6.242, 4.414, 5.199], [4.161, 5.885, 1.04], [4.161, 7.356, 3.119], [6.242, 8.828, 3.119], [6.242, 10.299, 1.04], [4.161, 5.885, 5.199], [4.161, 7.356, 7.278], [6.242, 8.828, 7.278], [6.242, 10.299, 5.199]]}, "structure_after_relaxing": {"cell_A": [[8.323, 0.0, 0.0], [0.0, 11.77, 0.0], [0.0, 0.0, 8.314]], "symbols": ["Hg", "S", "Hg", "S", "Cd", "S", "Cd", "S", "Hg", "S", "Hg", "S", "Cd", "S", "Hg", "S", "Hg", "S", "Cd", "S", "Cd", "S", "Cd", "S", "Cd", "S", "Hg", "S", "Cd", "S", "Cd", "S"], "positions_A": [[-0.004, 0.012, 1.033], [-0.013, 1.477, 3.132], [2.084, 2.947, 3.128], [2.094, 4.41, 1.027], [-0.004, 0.002, 5.198], [-0.002, 1.491, 7.255], [2.08, 2.94, 7.273], [2.082, 4.431, 5.218], [-0.007, 5.873, 1.032], [0.0, 7.339, 3.129], [2.084, 8.823, 3.124], [2.081, 10.301, 1.038], [-0.004, 5.874, 5.199], [-0.015, 7.356, 7.258], [2.085, 8.821, 7.266], [2.081, 10.326, 5.195], [4.167, 0.011, 1.033], [4.178, 1.474, 3.133], [6.243, 2.95, 3.121], [6.222, 4.395, 1.037], [4.166, 0.0, 5.198], [4.162, 1.488, 7.255], [6.241, 2.945, 7.268], [6.242, 4.414, 5.195], [4.163, 5.882, 1.036], [4.161, 7.328, 3.12], [6.239, 8.824, 3.129], [6.243, 10.286, 1.029], [4.166, 5.879, 5.202], [4.178, 7.344, 7.275], [6.239, 8.825, 7.27], [6.242, 10.312, 5.214]]}}, "second_layer": {"material": "InP", "cell": "four atoms", "unstrained_a_by_Vegards_law_A": 5.885, "mean_strain_in_plane_percent": 0.0, "strain_along_growth_axis_percent": -0.0, "mean_tensile_stress_in_plane_GPa": -0.0, "mean_bond_lengths_A": {"In–P": 2.548}, "band_gap_eV": {"HSE06": 1.411, "HSE06 with spin–orbit coupling": 1.384}, "HSE06_valleys_above_conduction_edge_eV": {"Γ": [0.0], "L": [0.81, 0.81, 0.81, 0.81], "X": [0.97, 0.97, 0.97], "Δ": [1.04, 1.04, 1.04]}, "r2SCAN_splitting_of_top_two_valence_bands_eV": 0.0, "structure_before_relaxing": {"cell_A": [[4.161, 0.0, 0.0], [0.0, 5.885, 0.0], [0.0, 0.0, 4.161]], "symbols": ["In", "P", "In", "P"], "positions_A": [[0.0, 0.0, 1.04], [0.0, 1.471, 3.121], [2.081, 2.942, 3.121], [2.081, 4.414, 1.04]]}, "structure_after_relaxing": {"cell_A": [[4.161, 0.0, 0.0], [0.0, 5.885, 0.0], [0.0, 0.0, 4.161]], "symbols": ["In", "P", "In", "P"], "positions_A": [[0.0, 0.0, 1.04], [0.0, 1.471, 3.121], [2.081, 2.942, 3.121], [2.081, 4.414, 1.04]]}}, "superlattice_before_relaxing": {"cell_A": [[8.323, 0.0, 0.0], [0.0, 11.77, 0.0], [0.0, 0.0, 33.273]], "symbols": ["Hg", "S", "Hg", "S", "Cd", "S", "Cd", "S", "Hg", "S", "Hg", "S", "Cd", "S", "Hg", "S", "Hg", "S", "Cd", "S", "Cd", "S", "Cd", "S", "Cd", "S", "Hg", "S", "Cd", "S", "Cd", "S", "Hg", "S", "Hg", "S", "Cd", "S", "Cd", "S", "Hg", "S", "Hg", "S", "Cd", "S", "Hg", "S", "Hg", "S", "Cd", "S", "Cd", "S", "Cd", "S", "Cd", "S", "Hg", "S", "Cd", "S", "Cd", "S", "In", "P", "In", "P", "In", "P", "In", "P", "In", "P", "In", "P", "In", "P", "In", "P", "In", "P", "In", "P", "In", "P", "In", "P", "In", "P", "In", "P", "In", "P", "In", "P", "In", "P", "In", "P", "In", "P", "In", "P", "In", "P", "In", "P", "In", "P", "In", "P", "In", "P", "In", "P", "In", "P", "In", "P", "In", "P", "In", "P", "In", "P", "In", "P"], "positions_A": [[8.318, 0.012, 1.033], [8.309, 1.477, 3.132], [2.084, 2.947, 3.128], [2.094, 4.41, 1.027], [8.319, 0.002, 5.198], [8.321, 1.491, 7.255], [2.08, 2.94, 7.273], [2.082, 4.431, 5.218], [8.315, 5.873, 1.032], [0.0, 7.339, 3.129], [2.084, 8.823, 3.124], [2.081, 10.301, 1.038], [8.319, 5.874, 5.199], [8.308, 7.356, 7.258], [2.085, 8.821, 7.266], [2.081, 10.326, 5.195], [4.167, 0.011, 1.033], [4.178, 1.474, 3.133], [6.243, 2.95, 3.121], [6.222, 4.395, 1.037], [4.166, 0.0, 5.198], [4.162, 1.488, 7.255], [6.241, 2.945, 7.268], [6.242, 4.414, 5.195], [4.163, 5.882, 1.036], [4.161, 7.328, 3.12], [6.239, 8.824, 3.129], [6.243, 10.286, 1.029], [4.166, 5.879, 5.202], [4.178, 7.344, 7.275], [6.239, 8.825, 7.27], [6.242, 10.312, 5.214], [8.318, 0.012, 9.347], [8.309, 1.477, 11.446], [2.084, 2.947, 11.442], [2.094, 4.41, 9.34], [8.319, 0.002, 13.512], [8.321, 1.491, 15.569], [2.08, 2.94, 15.586], [2.082, 4.431, 13.531], [8.315, 5.873, 9.346], [0.0, 7.339, 11.443], [2.084, 8.823, 11.438], [2.081, 10.301, 9.352], [8.319, 5.874, 13.513], [8.308, 7.356, 15.572], [2.085, 8.821, 15.579], [2.081, 10.326, 13.508], [4.167, 0.011, 9.347], [4.178, 1.474, 11.446], [6.243, 2.95, 11.435], [6.222, 4.395, 9.35], [4.166, 0.0, 13.512], [4.162, 1.488, 15.569], [6.241, 2.945, 15.582], [6.242, 4.414, 13.509], [4.163, 5.882, 9.35], [4.161, 7.328, 11.434], [6.239, 8.824, 11.443], [6.243, 10.286, 9.343], [4.166, 5.879, 13.516], [4.178, 7.344, 15.589], [6.239, 8.825, 15.583], [6.242, 10.312, 13.528], [0.0, 0.0, 17.668], [0.0, 1.471, 19.748], [2.081, 2.942, 19.748], [2.081, 4.414, 17.668], [0.0, 0.0, 21.829], [0.0, 1.471, 23.91], [2.081, 2.942, 23.91], [2.081, 4.414, 21.829], [0.0, 0.0, 25.99], [0.0, 1.471, 28.071], [2.081, 2.942, 28.071], [2.081, 4.414, 25.99], [0.0, 0.0, 30.152], [0.0, 1.471, 32.232], [2.081, 2.942, 32.232], [2.081, 4.414, 30.152], [0.0, 5.885, 17.668], [0.0, 7.356, 19.748], [2.081, 8.828, 19.748], [2.081, 10.299, 17.668], [0.0, 5.885, 21.829], [0.0, 7.356, 23.91], [2.081, 8.828, 23.91], [2.081, 10.299, 21.829], [0.0, 5.885, 25.99], [0.0, 7.356, 28.071], [2.081, 8.828, 28.071], [2.081, 10.299, 25.99], [0.0, 5.885, 30.152], [0.0, 7.356, 32.232], [2.081, 8.828, 32.232], [2.081, 10.299, 30.152], [4.161, 0.0, 17.668], [4.161, 1.471, 19.748], [6.242, 2.942, 19.748], [6.242, 4.414, 17.668], [4.161, 0.0, 21.829], [4.161, 1.471, 23.91], [6.242, 2.942, 23.91], [6.242, 4.414, 21.829], [4.161, 0.0, 25.99], [4.161, 1.471, 28.071], [6.242, 2.942, 28.071], [6.242, 4.414, 25.99], [4.161, 0.0, 30.152], [4.161, 1.471, 32.232], [6.242, 2.942, 32.232], [6.242, 4.414, 30.152], [4.161, 5.885, 17.668], [4.161, 7.356, 19.748], [6.242, 8.828, 19.748], [6.242, 10.299, 17.668], [4.161, 5.885, 21.829], [4.161, 7.356, 23.91], [6.242, 8.828, 23.91], [6.242, 10.299, 21.829], [4.161, 5.885, 25.99], [4.161, 7.356, 28.071], [6.242, 8.828, 28.071], [6.242, 10.299, 25.99], [4.161, 5.885, 30.152], [4.161, 7.356, 32.232], [6.242, 8.828, 32.232], [6.242, 10.299, 30.152]]}, "superlattice_after_relaxing": {"cell_A": [[8.323, 0.0, 0.0], [0.0, 11.77, 0.0], [0.0, 0.0, 33.273]], "symbols": ["Hg", "S", "Hg", "S", "Cd", "S", "Cd", "S", "Hg", "S", "Hg", "S", "Cd", "S", "Hg", "S", "Hg", "S", "Cd", "S", "Cd", "S", "Cd", "S", "Cd", "S", "Hg", "S", "Cd", "S", "Cd", "S", "Hg", "S", "Hg", "S", "Cd", "S", "Cd", "S", "Hg", "S", "Hg", "S", "Cd", "S", "Hg", "S", "Hg", "S", "Cd", "S", "Cd", "S", "Cd", "S", "Cd", "S", "Hg", "S", "Cd", "S", "Cd", "S", "In", "P", "In", "P", "In", "P", "In", "P", "In", "P", "In", "P", "In", "P", "In", "P", "In", "P", "In", "P", "In", "P", "In", "P", "In", "P", "In", "P", "In", "P", "In", "P", "In", "P", "In", "P", "In", "P", "In", "P", "In", "P", "In", "P", "In", "P", "In", "P", "In", "P", "In", "P", "In", "P", "In", "P", "In", "P", "In", "P", "In", "P", "In", "P"], "positions_A": [[8.321, 0.076, 0.846], [8.305, 1.325, 3.129], [2.079, 2.776, 3.14], [2.069, 4.347, 1.061], [8.319, -0.136, 5.199], [8.321, 1.358, 7.259], [2.081, 2.807, 7.269], [2.085, 4.296, 5.209], [8.322, 5.985, 0.834], [0.0, 7.195, 3.13], [2.071, 8.687, 3.114], [2.082, 10.247, 1.057], [8.322, 5.737, 5.202], [8.309, 7.224, 7.263], [2.084, 8.694, 7.264], [2.083, 10.192, 5.188], [4.164, 0.082, 0.852], [4.185, 1.335, 3.128], [6.251, 2.81, 3.12], [6.251, 4.342, 1.061], [4.166, -0.133, 5.192], [4.162, 1.354, 7.256], [6.241, 2.815, 7.263], [6.241, 4.283, 5.189], [4.16, 5.851, 0.991], [4.162, 7.209, 3.141], [6.252, 8.689, 3.124], [6.242, 10.24, 1.06], [4.166, 5.749, 5.214], [4.179, 7.216, 7.286], [6.241, 8.698, 7.27], [6.242, 10.179, 5.211], [8.322, -0.106, 9.36], [8.31, 1.354, 11.465], [2.086, 2.825, 11.436], [2.094, 4.282, 9.337], [8.33, -0.14, 13.516], [8.321, 1.398, 15.584], [2.081, 2.918, 15.668], [2.082, 4.301, 13.531], [8.313, 5.748, 9.355], [-0.001, 7.21, 11.458], [2.082, 8.697, 11.445], [2.081, 10.172, 9.358], [8.324, 5.754, 13.535], [8.332, 7.288, 15.584], [2.08, 8.918, 15.804], [2.081, 10.179, 13.526], [4.164, -0.107, 9.358], [4.18, 1.348, 11.467], [6.244, 2.83, 11.432], [6.219, 4.267, 9.347], [4.155, -0.142, 13.519], [4.163, 1.398, 15.584], [6.242, 2.93, 15.652], [6.242, 4.298, 13.505], [4.161, 5.761, 9.363], [4.162, 7.202, 11.451], [6.239, 8.702, 11.435], [6.243, 10.164, 9.343], [4.16, 5.757, 13.536], [4.153, 7.289, 15.586], [6.243, 8.788, 15.651], [6.243, 10.188, 13.522], [-0.032, 0.049, 17.725], [-0.004, 1.591, 19.746], [2.081, 3.062, 19.748], [2.081, 4.478, 17.653], [-0.002, 0.109, 21.822], [-0.0, 1.584, 23.9], [2.08, 3.054, 23.914], [2.08, 4.524, 21.836], [-0.001, 0.113, 25.976], [-0.001, 1.585, 28.054], [2.08, 3.057, 28.075], [2.079, 4.526, 25.994], [-0.001, 0.102, 30.122], [-0.0, 1.583, 32.182], [2.079, 3.021, 32.2], [2.084, 4.538, 30.156], [0.0, 5.912, 17.708], [-0.004, 7.462, 19.732], [2.081, 8.92, 19.785], [2.081, 10.42, 17.738], [-0.0, 5.995, 21.818], [0.0, 7.469, 23.897], [2.081, 8.939, 23.925], [2.081, 10.41, 21.849], [-0.001, 5.997, 25.973], [-0.001, 7.474, 28.046], [2.082, 8.941, 28.08], [2.08, 10.414, 26.001], [-0.0, 5.999, 30.117], [-0.001, 7.484, 32.172], [2.112, 8.886, 32.215], [2.084, 10.409, 30.169], [4.193, 0.048, 17.725], [4.165, 1.591, 19.745], [6.242, 3.069, 19.753], [6.242, 4.477, 17.649], [4.163, 0.109, 21.821], [4.161, 1.584, 23.898], [6.242, 3.054, 23.915], [6.242, 4.527, 21.841], [4.161, 0.112, 25.973], [4.161, 1.589, 28.047], [6.242, 3.058, 28.076], [6.242, 4.527, 25.995], [4.16, 0.11, 30.114], [4.16, 1.582, 32.181], [6.242, 3.019, 32.195], [6.237, 4.539, 30.156], [4.161, 5.912, 17.71], [4.165, 7.462, 19.734], [6.242, 8.942, 19.751], [6.242, 10.35, 17.645], [4.161, 5.995, 21.822], [4.16, 7.468, 23.904], [6.241, 8.938, 23.916], [6.242, 10.406, 21.836], [4.161, 5.996, 25.983], [4.161, 7.47, 28.06], [6.239, 8.942, 28.077], [6.241, 10.412, 25.995], [4.16, 6.022, 30.153], [4.16, 7.41, 32.269], [6.209, 8.885, 32.214], [6.237, 10.409, 30.168]]}, "run_times": ["r²SCAN+rVV10 relaxation of a strained layer in VASP, 2 runs (4 to 32 atoms): 53 to 916 s each on 16 vCPUs (AMD EPYC, Intel Xeon).", "r²SCAN and HSE06 levels of a strained layer in VASP, 2 runs (4 to 32 atoms): 90 to 2,932 s each on 16 vCPUs (Intel Xeon).", "r²SCAN levels of a strained layer, without and with spin–orbit coupling, in VASP, 2 runs (4 to 32 atoms): 52 to 512 s each on 16 vCPUs (AMD EPYC, Intel Xeon).", "r²SCAN relaxation of the superlattice in VASP (128 atoms): 3,272 s on 60 vCPUs (AMD EPYC)."]}